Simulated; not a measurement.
{"molecule": "GeO(OH)", "what": "The cross section and rate for the ionisation of hydroxooxogermanium by electrons, with its polarisability, in the gas", "formula": "HGeO2", "ligands": {"OH": "hydroxo"}, "about": "Each species is calculated as one molecule in vacuum, in its lowest form found. Molecules are chosen to fill series, and some have never been made.", "series": ["The ions of MO(OH), in the gas", "The ions of Ge(O)X, in the gas", "The ions of GeO(OH)ₙ, in the gas"], "method": {"structure": "The lowest form found of the neutral, a doublet, from starts that the learned potential OrbMol-v2 proposed. It was relaxed in ωB97X-D3(BJ), in PySCF.", "cross_section": "The binary-encounter-Bethe (BEB) model of Kim and Rudd (Phys. Rev. A 50, 3954), a formula with no fitted constant, on the binding and kinetic energies of Hartree–Fock orbitals from PySCF 2.15.1. Those are in def2-TZVP. The level with the largest share (94%) of the orbital that ωB97X-D3(BJ)'s ion lacks is moved to ωB97M-V's vertical ionisation energy, as is any that lies above that, and the others keep Hartree–Fock's energies, which are often too deep. The rates depend strongly on those levels, so they're rougher than the peak. It's the total over all the ions that a collision gives, but leaves out excitation followed by autoionisation. Orbitals of like energies are listed together. Atoms beyond Ne have that basis uncontracted, and SBKJC core potentials, after Huo and Kim (Chem. Phys. Lett. 319, 576). Ionisation from those cores is left out.", "on_G₀W₀'s_levels": "The same sum, on ωB97X-D3(BJ)'s orbitals in that basis, with their binding energies from PySCF's G₀W₀ (density-fitted, by analytic continuation), and with no level moved. Each estimates a band of the photoelectron spectrum, without spin–orbit coupling, though beyond about 20 eV a real band often breaks up into satellites. Levels that DFT puts deeper than 40 eV only keep DFT's energies, and are marked so. A level's make-up is Löwdin's, in the free atoms' orbitals. Each spin has levels of its own, which only roughly stand for the ion's multiplets.", "dipole_and_polarisability": "ωB97M-V without its VV10 term, in PySCF, with all electrons in x2c-TZVPPall and diffuse functions. The polarisability is the electronic part alone, from the dipole in small static fields."}, "checks_against_measurements": ["On 13 measured peak cross sections of main-group molecules (etchants, CO2 and halides of Si, Ga, Ge and Sn), BEB on Hartree–Fock's levels is off by a mean of 1.54 Å² (20.6%), and it misses the limits that were set beforehand (20% in values, 50% in their differences, and 85% of those with the right sign). Its mean signed error is -9.8%, and its largest is 3.71 Å². Its differences between related molecules are 38% off, and 10 of the 11 that are clearly not zero have the right sign. On those 13, BEB on G₀W₀'s levels is off by 22.7%, and misses the limits too. On 7 more (alcohols, oxides of nitrogen and C2H2), which are too few to judge, the two are off by 12.5% and 20.6%, or 16.1% and 19.5% with a rough value for SiMe4.", "The rates, and the cross sections away from the peak, aren't checked.", "On 240 measured photoelectron bands up to 20 eV, of 50 small closed-shell molecules with no metal (matched in order), G₀W₀ is off by a mean of 0.24 eV (1.6%) and at most 1.0 eV, which passes the limit of 3% that was set beforehand. On 58 measured first bands of closed shells, many with heavy atoms, G₀W₀ is off by a mean of 0.15 eV (1.3%) and at most 0.5 eV, which passes the limit of 3% that was set beforehand. Radicals' aren't checked.", "On 16 measured polarisabilities (of hydrides, halides, three metallocenes and OsO4), ωB97M-V is off by a mean of 0.31 Å³ (3.6%), which passes the limit of 6% that was set beforehand, as do its trends. It had no case like this one, so this counts as unchecked."], "doubts": ["Some of these results are doubtful; see the notes after them."], "vertical_ionisation_energy_eV": {"ωB97M-V": 10.55, "PBE0-D3(BJ)": 10.5, "r²SCAN-D4": 10.5, "B2GP-PLYP-D3(BJ)": 10.53, "CCSD(T)": 10.57}, "Hartree–Fock_orbitals_[binding_eV,kinetic_eV,electrons]": [[10.5, 25.2, 2, "moved to the ionisation energy"], [13.7, 58.7, 1], [14.4, 59.2, 2], [14.7, 52.6, 1], [15.0, 62.4, 1], [15.6, 57.5, 1], [17.4, 55.5, 2], [18.6, 59.5, 1], [19.6, 42.6, 1], [20.2, 42.8, 1], [33.1, 72.7, 1], [36.4, 72.2, 2], [37.3, 76.3, 1], [560.4, 794.5, 4]], "BEB_cross_section_Å²": {"12 eV": 0.194, "15 eV": 0.641, "20 eV": 1.77, "30 eV": 3.62, "50 eV": 5.24, "70 eV": 5.72, "100 eV": 5.73, "200 eV": 4.76, "500 eV": 2.9, "1000 eV": 1.78}, "its_peak": {"eV": 84, "Å²": 5.79}, "BEB_rate_coefficient_for_Maxwellian_electrons_m³_per_s": {"kT = 2 eV": {"value": 1.1e-16, "with_the_methods'_highest_and_lowest_ionisation_energies": [1e-16, 1.1e-16]}, "kT = 3 eV": {"value": 9.3e-16, "with_the_methods'_highest_and_lowest_ionisation_energies": [9.2e-16, 9.5e-16]}, "kT = 5 eV": {"value": 6.5e-15, "with_the_methods'_highest_and_lowest_ionisation_energies": [6.4e-15, 6.5e-15]}, "kT = 10 eV": {"value": 3.6e-14, "with_the_methods'_highest_and_lowest_ionisation_energies": [3.6e-14, 3.6e-14]}}, "on_G₀W₀'s_levels": {"G₀W₀_levels_[binding_eV,kinetic_eV,electrons,make-up]": [[10.8, 36.5, 1, "35% O 2p, 34% Ge 4s"], [11.0, 43.8, 1, "64% O 2p, 21% Ge 4p"], [11.4, 57.2, 1, "93% O 2p"], [11.9, 59.9, 1, "96% O 2p"], [12.1, 62.2, 1, "94% O 2p"], [12.7, 56.1, 1, "84% O 2p"], [13.2, 52.6, 2, "86% O 2p"], [13.9, 57.3, 1, "88% O 2p"], [15.3, 52.8, 1, "68% O 2p"], [15.7, 53.5, 1, "68% O 2p"], [18.5, 41.4, 2, "60% O 2p, 22% Ge 4s"], [27.9, 73.4, 1, "79% O 2s"], [29.3, 76.7, 1, "81% O 2s"], [31.6, 70.8, 2, "72% O 2s"], [523.4, 793.9, 4, "100% O 1s", "DFT's"]], "BEB_cross_section_Å²": {"12 eV": 0.128, "15 eV": 0.862, "20 eV": 2.31, "30 eV": 4.39, "50 eV": 6.24, "70 eV": 6.75, "100 eV": 6.72, "200 eV": 5.54, "500 eV": 3.35, "1000 eV": 2.06}, "its_peak": {"eV": 82, "Å²": 6.8}, "BEB_rate_coefficient_for_Maxwellian_electrons_m³_per_s": {"kT = 2 eV": 1.2e-16, "kT = 3 eV": 1.1e-15, "kT = 5 eV": 8e-15, "kT = 10 eV": 4.4e-14}, "agreement": "Its first level, at 10.76 eV, is 2% above ωB97M-V's vertical ionisation energy. Its peak is 18% above that on Hartree–Fock's levels, and its rate at kT = 3 eV is 21% above theirs."}, "in_ωB97M-V": {"dipole_moment_D": 1.73, "mean_polarisability_Å³": 6.4}, "atoms_in_ωB97X-D3(BJ)_Å": "Ge 0.000 0.000 0.000; O 0.151 0.349 -1.637; O 0.848 1.104 1.101; H 1.315 1.799 0.620", "notes_on_the_results": {"doubts": ["In ωB97M-V, GeO(OH)⁺ at the neutral's structure is a mixture of spins (⟨S²⟩ is 0.68, against 0.00 for a pure singlet), and no energy is corrected for that."]}, "run_times": ["ωB97X-D3(BJ) relaxations of a neutral species, with its vibrations, and its single points in four functionals and with spin–orbit coupling, and its ions at that structure, its Hartree–Fock orbitals and its dipole in small fields, in PySCF (4 atoms): 269 s on 4 vCPUs (AMD EPYC).", "ωB97X-D3(BJ) single points of a neutral and its cation, with the neutral's Hartree–Fock orbitals and G0W0 levels, in PySCF (4 atoms): 32 s on 4 vCPUs (Intel Xeon)."]}